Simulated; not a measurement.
{"formula": "K2LiNiCl6", "space_group": "R-3m", "property": "magnetic ground state among collinear orders", "method": {"name": "r²SCAN+U (U = 2.4 eV on Ni)", "program": "dft", "known_error": "On oxides and halides with a U in our tests, it told rightly whether a magnet has a net moment or is an antiferromagnet in 158 of 184, missed measured ordered moments by 0.3 μB on average, and gave an order to 10 of 11 that really have none. Its competing phases and elements may have used any of our builds. Put on one zero, their energies agreed within 0.13 meV per atom in nine of ten, but about one magnetic run in fifty ended in another state."}, "notes": ["The moments are spins alone, and a site's is that within a sphere whose radius is about 0.4 of its atom's shortest bond.", "A label such as Ni1 counts that element's sites, in the structure's order.", "The polarisation is averaged over about 0.1 eV."], "caution": "Some of these results are doubtful; see the notes after them.", "structure": {"cell": {"a": 6.775, "c": 35.314}, "sites": [["K", "6c", 0, 0, 0.1239], ["K", "6c", 0, 0, 0.2982], ["Li", "6c", 0, 0, 0.4152], ["Ni", "3a", 0, 0, 0], ["Ni", "3b", 0, 0, 0.5], ["Cl", "18h", 0.1609, 0.8391, 0.4617], ["Cl", "18h", 0.1624, 0.8376, 0.0395]], "relaxed_in": "r²SCAN+U (U = 2.4 eV on Ni)", "starting_structure": "a calculated one from the Alexandria database"}, "values": {"magnetic_order": "ferromagnetic", "kind_of_order_is_decided_in_this_method": false, "net_moment_μB_per_formula_unit": 1.0, "magnetisation_T": 0.05, "site_moments_μB": {"Ni1": 1.51, "Ni2": 1.24, "Cl1": -0.06, "Cl2": -0.05}, "spin_polarisation_at_fermi_level_percent": 100, "whole_band_gap_of_the_insulating_spin_eV": 2.44, "list_of_orders": [{"order": "parallel spins", "energy_meV_per_magnetic_atom": 0}, {"order": "spins opposed in none of the Ni1–Ni1 pairs at 6.77 Å, none of the Ni2–Ni2 pairs at 6.77 Å and half of the Ni1–Ni2 pairs at 7.07 Å", "energy_meV_per_magnetic_atom": 0.1}, {"order": "spins opposed in none of the Ni1–Ni1 pairs at 6.77 Å, none of the Ni2–Ni2 pairs at 6.77 Å and all of the Ni1–Ni2 pairs at 7.07 Å", "energy_meV_per_magnetic_atom": 0.2}]}, "ground_state": {"method": "r²SCAN+U", "program": "dft", "energy_above_hull_meV_per_atom": 65}, "notes_on_the_results": {"notes": ["By their coarse meshes of k-points, the list's energies can be several meV off.", "The magnetic order is undecided, since the lowest states are too close to rank with confidence. One of them has a net moment of 0.2 μB per formula unit, and the values are for another.", "This is the lowest state found from 12 collinear starts. The list's distances and energies, per Ni, are from rougher runs with fewer k-points, on the structure relaxed from parallel spins. With the full k-points, and relaxed only where that promised a gain, the best other state (spins opposed in none of the Ni1–Ni1 pairs at 6.77 Å, none of Ni2–Ni2 at 6.77 Å and all of Ni1–Ni2 at 7.07 Å) lies within 0.1 meV per Ni of it. The list leaves out further states, from +27 up.", "The electrons with a U may settle in several states, and this is the lowest that a search found in this cell.", "It is a half-metal, with its gap in the minority spin.", "The crystal comes out as a metal with its U, which suits insulators: a U favours moments, and an order of charges or orbitals that would open a gap can be missed."]}}